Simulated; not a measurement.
{"formula": "Nd3FeGaSe7", "space_group": "P6_3", "property": "altermagnetism and spin splitting", "method": {"name": "r²SCAN", "program": "our DFT code", "known_error": "Its classing of a given order agreed with a second analysis for all 137 antiferromagnets in our tests, and r²SCAN overstated the largest splitting by 40% in the one metal that we set against photoemission (Yang et al., arXiv:2405.12575)."}, "notes": ["These values belong to the calculated collinear order, which may well not be the real one, and another order would have others.", "The class leaves out the moments of the 4f electrons that are held in the core, and so holds only while those have no order of their own.", "The remaining notes are on the crystal's structure and ground state.", "Nd is calculated as trivalent, with its 4f electrons held in the core, so their moment and levels are left out. Its PAW file is pslibrary's, regenerated with an added f projector that was set by agreement with VASP.", "r²SCAN can choose the wrong magnetic order, or give one to a crystal that really has none."], "caution": "Some of these results are doubtful; see the notes after them.", "structure": {"cell": {"a": 10.313, "c": 6.507}, "sites": [["Nd", "6c", 0.158, 0.3762, 0], ["Fe", "2a", 0, 0, 0.319], ["Ga", "2b", "1/3", "2/3", 0.4186], ["Se", "2b", "1/3", "2/3", 0.7847], ["Se", "6c", 0.088, 0.5654, 0.2718], ["Se", "6c", 0.1019, 0.2365, 0.5787]], "relaxed_in": "r²SCAN", "starting_structure": "a measured one from the Crystallography Open Database"}, "values": {"is_altermagnet_without_4f_moments": true, "largest_spin_moment_within_a_sphere_without_4f_moments_μB": 3.39, "wave_type": "d", "mean_splitting_in_the_top_1_eV_of_filled_states_eV": 0.023, "mean_splitting_in_the_bottom_1_eV_of_empty_states_eV": 0.011, "largest_splitting_in_those_filled_states_eV": 0.121, "is_clearly_below_other_sorts_of_order": false, "best_other_order_less_best_altermagnet_meV_per_magnetic_atom": -0.1}, "ground_state": {"method": "r²SCAN", "program": "our DFT code", "energy_above_hull_meV_per_atom": 4, "magnetic_order_without_4f_moments": "antiferromagnetic", "kind_of_order_is_decided_in_this_method": false}, "notes_on_the_results": {"notes": ["In the calculated order, spins are opposed in all of the Fe–Fe pairs at 3.25 Å. The real crystal's pattern can be another.", "It is an altermagnet, of d-wave type. No translation or inversion takes one spin's atoms to the other's, but a twofold screw rotation does. So the two spins' bands are split, with a sign that changes across two surfaces through Γ. Of the orders that were searched, the best that isn't an altermagnet lies within 1 meV per Fe of it, which is too close to rank. That compares the best order of each sort on the structure and k-points of the search's rougher runs, and so leaves out what each gains by relaxing. An order that alternates from cell to cell is no altermagnet. For each of the 7 distinct ways to double the cell, the one that is most like this order was also run, with no atom moved from this order's own relaxed structure. The lowest of those, which alternates across the (100) planes, lies within 1 meV per Fe of it, which is too close to rank. The energy that is given for the best other order counts the lowest of the doubled cells too.", "The splittings leave out spin–orbit coupling, and are between each band and the same band of the other spin at its k-point. A mean splitting is over a mesh of 251 k-points that is skewed to keep off the planes where symmetry allows no splitting. The largest splitting found in the top 1 eV of the filled states is 0.12 eV, between −0.82 and −0.70 eV from the valence top, at a point near k = (0.23, 0.16, 0.25). Bands are paired in order of energy, which understates a splitting where they cross. Here k is in the reciprocal axes of the conventional cell.", "The remaining notes are on the crystal's structure and ground state.", "The magnetic order is undecided, since the states that were compared may fill their orbitals differently.", "A distortion to a lower symmetry strains the crystal by up to 0.5% and shifts atoms by up to 0.04 Å, which is averaged out in the structure that is given.", "Without a U, the gap in r²SCAN of a compound with moments on an open d shell can be several times too narrow."]}, "run_times": {"this_property": ["Our DFT code, r²SCAN single point with band energies (24 atoms, 72 k-points, bands at 125 k-points, spin-polarised): 4.5 min on 16 vCPUs (AMD EPYC).", "Our DFT code, r²SCAN single point, 8 runs (spin-polarised): from 76 s to 3.3 min (both of those: 48 atoms, 32 k-points) on 16 vCPUs (AMD EPYC), summing to 17 min.", "Together these used 5.7 vCPU-hours."]}}